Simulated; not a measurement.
{"formula": "Li3Al2", "space_group": "R-3m", "property": "relaxed structure and ground state", "method": {"name": "r²SCAN+D3", "program": "dft", "in_general": "The crystal is relaxed with density functional theory in a plane-wave PAW code, using r²SCAN+D3, with spin. That is r²SCAN, a meta-GGA functional, with the D3(BJ) correction for dispersion forces. DFT starts from a learned potential's guess (PET-MAD or PET-OMat) where that lies near the starting structure, and from the starting structure too where the guess goes far. A few collinear magnetic orders are tried wherever a moment survives, and the relaxation keeps the starting symmetry unless such an order lowers it. All this is at 0 K, for perfectly ordered crystals, without zero-point energy, spin–orbit coupling or a Hubbard U. D3 adds an attraction between pairs of atoms, whose strength goes by their elements and their numbers of neighbours. It is used with Becke–Johnson damping and without its three-body term. D4 has one, but its pair terms differ too, since they depend on charges and have other fitted numbers. In the binding between layers, chains or molecules, that difference outweighed the triples in about half of 38 crystals that we compared. For some elements the pairs' strength can change abruptly with the number of neighbours, which put steps of up to 75 meV per atom in the energies of their measured crystals as we scaled the cells. Such steps turned up with Cr, Mn, Fe, Co, Ni, Ge, Mo, Tc, Ru, Pd, In, Sn, W, Re, Tl and Pb, though seldom with some of them."}, "values": {"volume_Å3_per_atom": 15.67, "density_g_per_cm3": 1.58, "formation_energy_eV_per_atom": -0.204, "band_gap_eV": 0.0, "magnetic_order": "none"}, "structure": {"cell": {"a": 4.409, "c": 13.961}, "sites": [["Li", "3a", 0, 0, 0], ["Li", "6c", 0, 0, 0.4032], ["Al", "6c", 0, 0, 0.1968]], "relaxed_in": "r²SCAN+D3", "starting_structure": "a calculated one from the Materials Project", "before_relaxation": {"space_group": "R-3m", "cell": {"a": 4.434, "c": 14.119}, "sites": [["Li", "3a", 0, 0, 0], ["Li", "6c", 0, 0, 0.4022], ["Al", "6c", 0, 0, 0.1964]]}}, "notes_on_the_results": {"notes": ["Relaxed Li₃Al₂: space group R-3m, 5 atoms in the primitive cell, 15.67 Å³ per atom, 1.58 g/cm³", "Neighbours: Li1 has 6 Li at 2.73 Å and 8 Al (2 at 2.75 and 6 at 3.18 Å). Li2 has 7 Li (1 at 2.70, 3 at 2.73 and 3 at 3.21 Å) and 7 Al (3 at 2.71, 1 at 2.88 and 3 at 3.10 Å). Al has 3 Al at 2.68 Å and 11 Li at 2.71 to 3.18 Å.", "Formation energy: −0.204 eV per atom, from bcc Li (space group Im-3m) and fcc Al (space group Fm-3m).", "Magnetism: no moments survive from a start with parallel spins.", "Band gap (r²SCAN+D3): none, so it is a metal. The density of states at the Fermi level, averaged over about 0.1 eV, is 0.18 per eV per atom."]}, "run_times": {"this_calculation": ["r²SCAN+D3 single point, 4 runs (5 atoms): from 5 s (100 k-points, spin-polarised) to 6 s (11×11×11 k-mesh) on 4 vCPUs (Intel Xeon), summing to 21 s.", "r²SCAN+D3 relaxation (5 atoms, 675 k-points, 6 steps): 7 s on 4 vCPUs (Intel Xeon).", "r²SCAN+D3 relaxation (5 atoms, 11×11×11 k-mesh, 4 steps): 6 s on 16 vCPUs (Intel Xeon).", "r²SCAN+D3 single point with band energies (5 atoms, 675 k-points, bands at 292 k-points): 7 s on 4 vCPUs (Intel Xeon).", "s-dftd3, D3 dispersion energies at several volumes (5 atoms): 1 s on 4 vCPUs (Intel Xeon).", "Together these used 4.0 vCPU-minutes."]}}